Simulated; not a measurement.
{"formula": "Cd6FeO8", "space_group": "I4/mmm", "property": "relaxed structure and formation energy", "method": {"name": "r²SCAN+U (U = 2.5 eV on Fe)", "program": "dft", "known_error": "On oxides and halides with a U in our tests, it missed measured formation enthalpies by 0.03 eV per atom and volumes by 1% on average. Its competing phases and elements may have used any of our builds. Put on one zero, their energies agreed within 0.13 meV per atom in nine of ten, but about one magnetic run in fifty ended in another state."}, "notes": ["A learned potential took the relaxation's first steps, and DFT finished it. No distortion of lower symmetry was looked for, except any that an order of spins or orbitals brings, so the crystal may be unstable against one.", "The hull is built from a list of measured and predicted phases of these elements, in the same method. Most of those were relaxed by a learned potential and then loosely by DFT, which in a few left the potential's cell as it was.", "The energies of the metals with a U, and of O₂, F₂ and Cl₂, each have a shift that is fitted to measured formation enthalpies.", "A label such as Cd1 counts that element's sites, in the structure's order.", "The formation energy is relative to hcp Cd, Fe's fitted energy and O₂'s fitted energy.", "In our tests on oxides, the gap in r²SCAN with a U missed measured ones by 0.5 eV on average, and was about as often too wide as too narrow.", "r²SCAN+U can choose the wrong magnetic order, or give one to a crystal that really has none.", "With a U, an order of the d orbitals can distort a crystal far more than it really does."], "caution": "Some of these results are doubtful; see the notes after them.", "values": {"formation_energy_eV_per_atom": -1.301, "energy_above_hull_meV_per_atom": 47, "band_gap_eV": 0.23, "gap_is_direct": false, "least_direct_gap_eV": 0.55, "density_g_per_cm3": 7.12, "volume_Å3_per_atom": 13.34, "magnetic_order": "ferromagnetic", "kind_of_order_is_decided_in_this_method": true, "net_moment_μB_per_formula_unit": 4.0, "dimensions_of_bonding": 3, "is_polar": false, "nearest_neighbours_Å": {"Fe–O": 1.91, "Cd–O": 2.3}, "neighbours": {"Cd1": "6 O (4 at 2.34 and 2 at 2.36 Å) [CdO₆ octahedron, angles 71 to 109°]", "Cd2": "6 O (2 at 2.30, 2 at 2.31 and 2 at 2.39 Å) [CdO₆ octahedron, angles 75 to 105°]", "Fe": "6 O (4 at 1.91 and 2 at 2.14 Å) [FeO₆ octahedron, uneven bonds]", "O1": "6 Cd (4 at 2.30 and 2 at 2.36 Å)", "O2": "1 Fe at 2.14 Å and 4 Cd at 2.31 Å", "O3": "1 Fe at 1.91 Å and 4 Cd (2 at 2.34 and 2 at 2.39 Å)"}, "shortest_distances_of_other_pairs_Å": {"Cd–Cd": 3.26, "Cd–Fe": 3.26}, "lowest_mixture_of_other_formulas": [{"formula": "CdO", "space_group": "Fm-3m", "share_of_atoms": 0.8, "formation_energy_eV_per_atom": -1.331, "structure_is_from": "the Materials Project"}, {"formula": "Fe2O3", "space_group": "R-3c", "share_of_atoms": 0.167, "formation_energy_eV_per_atom": -1.703, "structure_is_from": "the Materials Project"}, {"formula": "O2", "share_of_atoms": 0.033}], "energy_above_that_mixture_meV_per_atom": 47}, "structure": {"cell": {"a": 6.512, "c": 9.435}, "sites": [["Cd", "4c", 0, 0.5, 0], ["Cd", "8f", 0.25, 0.25, 0.25], ["Fe", "2a", 0, 0, 0], ["O", "4d", 0, 0.5, 0.25], ["O", "4e", 0, 0, 0.2268], ["O", "8h", 0.2071, 0.2071, 0]], "relaxed_in": "r²SCAN+U (U = 2.5 eV on Fe)", "before_relaxation": {"source": "a calculated one, made by putting other elements into a structure from the Materials Project or the Crystallography Open Database and relaxing it with the learned potential PET-OMat", "space_group": "Fm-3m", "cell": {"a": 9.423}, "sites": [["Cd", "24d", 0, 0.25, 0.25], ["Fe", "4a", 0, 0, 0], ["O", "8c", 0.25, 0.25, 0.25], ["O", "24e", 0.2148, 0, 0]]}}, "notes_on_the_results": {"notes": ["The crystal's relaxation began in space group Fm-3m with 15 atoms in the primitive cell, and didn't keep that symmetry.", "Through its 6 O, each Cd shares edges with 8 Cd and 2 Fe, and corners with 6 Cd (Cd–O–Cd 161 to 180°). Through its 6 O, Fe shares edges with 12 Cd.", "No other structure of this formula was found to lie lower.", "The starting structure's symmetry leaves electrons in a partly filled degenerate level, so strains that split it were tried too, and led to this state.", "Occupations of the d shells' natural orbitals, out of 1 for each spin, with U = 2.5 eV on Fe: Fe, majority 1.00 × 2, 0.99 × 2, 0.74 and minority 0.38, 0.34, 0.12, 0.11 × 2.", "The electrons with a U may settle in several states, and this is the lowest that a search found in this cell. The orbitals with a U have less symmetry than the starting structure, and the atoms were free to follow.", "The band gap runs from the top of the valence bands at Γ in the minority spin to the bottom of the conduction bands at the zone-boundary point k = (0.5, 0.5, 0.5) in the other. The least direct gap within one spin lies at Γ. Here k is in the reciprocal axes of the conventional cell."]}, "run_times": {"relaxation_and_ground_state": ["r²SCAN+U single point, 31 runs (15 atoms, spin-polarised): from 11 s (3×3×3 k-mesh, light settings) to 38 s (4×4×4 k-mesh) on 4 vCPUs (Intel Xeon), summing to 11 min.", "r²SCAN+U single point, 14 runs (spin-polarised): from 12 s (15 atoms, 8×8×8 k-mesh) to 84 s (60 atoms, 128 k-points) on 16 vCPUs (Intel Xeon), summing to 7.3 min.", "r²SCAN+U search for the lowest filling of the orbitals, 3 runs (15 atoms, 16 k-points, spin-polarised, light settings): 9 s to 1.7 min each on 4 vCPUs (Intel Xeon), summing to 2.1 min.", "r²SCAN+U relaxation, 8 runs (spin-polarised): from 14 s (15 atoms, 6×6×6 k-mesh, 4 steps) to 3.1 min (30 atoms, 216 k-points, 4 steps) on 16 vCPUs, summing to 6.0 min.", "r²SCAN+U single point, 2 runs (15 atoms, 5×5×5 k-mesh, light settings): 12 to 15 s each on 4 vCPUs (Intel Xeon).", "r²SCAN+U single point with band energies (15 atoms, 200 k-points, bands at 60 k-points, spin-polarised): 26 s on 16 vCPUs (Intel Xeon).", "r²SCAN+U single point with band energies (15 atoms, 200 k-points, bands at 6 k-points, spin-polarised): 31 s on 4 vCPUs (Intel Xeon).", "Together these used 4.6 vCPU-hours."]}}